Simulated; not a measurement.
{"formula": "BaLaNi10", "space_group": "Pmmm", "property": "electric field gradients and quadrupole couplings", "method": {"name": "r²SCAN", "program": "our DFT code", "known_error": "In our tests on 74 crystals, none a known magnet or with a U, 83 quadrupole couplings lay typically 10% from the measured ones, but small ones can be far off, and in four salts with nearly degenerate d orbitals Fe's Mössbauer splittings were mostly 1.6 to 3 times too large."}, "notes": ["The gradients are for atoms at rest. Vzz is the tensor's principal value of largest size. A coupling is the size of eQVzz/h, for the isotope's tabulated quadrupole moment Q (Stone, IAEA, INDC(NDS)-0833, 2021). A site's number counts its element's sites in the structure's order.", "The gradients are those of the magnetic state, whose order, uneven filling of the orbitals or slight distortion can give a site a gradient or an asymmetry that the structure's symmetry forbids. Where it makes a site's atoms differ, the largest is given. An NQR line leaves out the hyperfine field of that order, which would split it.", "The remaining notes are on the crystal's structure and ground state.", "r²SCAN can give a metal moments that are too large, or that the real one lacks, and can choose the wrong order."], "caution": "Some of these results are doubtful; see the notes after them.", "structure": {"cell": {"a": 3.915, "b": 5.047, "c": 8.752}, "sites": [["Ba", "1a", 0, 0, 0], ["La", "1g", 0, 0.5, 0.5], ["Ni", "1d", 0.5, 0, 0.5], ["Ni", "1f", 0.5, 0.5, 0], ["Ni", "2q", 0, 0, 0.3394], ["Ni", "2r", 0, 0.5, 0.1743], ["Ni", "4v", 0.5, 0.2545, 0.2581]], "relaxed_in": "r²SCAN", "starting_structure": "a calculated one from the Alexandria database"}, "values": {"sites": {"Ba": {"Vzz_1e21_V_per_m2": 6.48, "asymmetry": 0.23, "isotope": "137Ba", "quadrupole_coupling_size_MHz": 37.0, "highest_NQR_line_MHz": 18.7}, "La": {"Vzz_1e21_V_per_m2": 7.02, "asymmetry": 0.14, "Vzz_axis": "along a", "isotope": "139La", "quadrupole_coupling_size_MHz": 35.0, "highest_NQR_line_MHz": 7.48}, "Ni1": {"Vzz_1e21_V_per_m2": 2.45, "asymmetry": 0.62, "isotope": "61Ni", "quadrupole_coupling_size_MHz": 9.58, "highest_NQR_line_MHz": 5.09}, "Ni2": {"Vzz_1e21_V_per_m2": 2.2, "asymmetry": 0.71, "isotope": "61Ni", "quadrupole_coupling_size_MHz": 8.61, "highest_NQR_line_MHz": 4.65}, "Ni3": {"Vzz_1e21_V_per_m2": 0.6, "asymmetry": 0.74, "isotope": "61Ni", "quadrupole_coupling_size_MHz": 2.34, "highest_NQR_line_MHz": 1.27}, "Ni4": {"Vzz_1e21_V_per_m2": -1.36, "asymmetry": 0.66, "isotope": "61Ni", "quadrupole_coupling_size_MHz": 5.32, "highest_NQR_line_MHz": 2.84}, "Ni5": {"Vzz_1e21_V_per_m2": 2.49, "asymmetry": 0.63, "isotope": "61Ni", "quadrupole_coupling_size_MHz": 9.75, "highest_NQR_line_MHz": 5.18}}}, "ground_state": {"method": "r²SCAN", "program": "our DFT code", "energy_above_hull_meV_per_atom": 65, "magnetic_order": "ferromagnetic"}, "notes_on_the_results": {"notes": ["The gradient at Ni1, Ni2, Ni3, Ni4 and Ni5 is less sure than the known error says. In our repeats of gradients over 0.3 × 10²¹ V/m² that passed our other checks, our DFT code's and VASP's sizes differed by over a quarter at 17 of 48 sites of Ni and 12 of 44 of Ir, against 4% of all others.", "At Ba, Ni1, Ni2, Ni3, Ni4 and Ni5, a coarser mesh of k-points may change the gradient by up to a quarter, or by 0.04 × 10²¹ V/m² where it is small."]}, "run_times": {"this_property": ["Our DFT code, r²SCAN single point with electric field gradients, 2 runs (12 atoms, spin-polarised): 49 s (504 k-points) and 82 s (1,080 k-points) on 16 vCPUs (AMD EPYC)."]}}